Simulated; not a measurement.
{"formula": "MnFeCrO4", "space_group": "P4_122", "property": "magnetic ground state among collinear orders", "method": {"name": "r²SCAN+U (U = 1.7 eV on Mn, 2.5 eV on Fe and 1 eV on Cr)", "program": "dft", "known_error": "On oxides and halides with a U in our tests, it told rightly whether a magnet has a net moment or is an antiferromagnet in 158 of 184, missed measured ordered moments by 0.3 μB on average, and gave an order to 10 of 11 that really have none. Its competing phases and elements may have used any of our builds. Put on one zero, their energies agreed within 0.13 meV per atom in nine of ten, but about one magnetic run in fifty ended in another state."}, "notes": ["The moments are spins alone, and a site's is that within a sphere whose radius is about 0.4 of its atom's shortest bond.", "A label such as O1 counts that element's sites, in the structure's order.", "In our tests on oxides, the gap in r²SCAN with a U missed measured ones by 0.5 eV on average, and was about as often too wide as too narrow."], "caution": "Some of these results are doubtful; see the notes after them.", "structure": {"cell": {"a": 6.004, "c": 8.502}, "sites": [["Mn", "4c", 0.2521, 0.2521, 0.375], ["Fe", "4a", 0, 0.251, 0], ["Cr", "4b", 0.5, 0.2491, 0], ["O", "8d", 0.0249, 0.2532, 0.7606], ["O", "8d", 0.2538, 0.4741, 0.9847]], "relaxed_in": "r²SCAN+U (U = 1.7 eV on Mn, 2.5 eV on Fe and 1 eV on Cr)", "starting_structure": "a calculated one from the Open Quantum Materials Database"}, "values": {"magnetic_order": "ferrimagnetic", "kind_of_order_is_decided_in_this_method": true, "net_moment_μB_per_formula_unit": 3.0, "magnetisation_T": 0.46, "site_moments_μB": {"Mn": 3.99, "Fe": -3.96, "Cr": 2.5, "O1": -0.15, "O2": -0.07}, "list_of_orders": [{"order": "the ground state's order (spins opposed in none of the Cr–Cr pairs at 3.01 Å, all of the Cr–Fe pairs at 3.02 Å and none of the Cr–Mn pairs at 3.52 Å)", "energy_meV_per_magnetic_atom": -102}, {"order": "spins opposed in half of the Cr–Cr pairs at 3.01 Å, 3/4 of the Cr–Fe pairs at 3.02 Å and 1/4 of the Cr–Mn pairs at 3.52 Å", "energy_meV_per_magnetic_atom": -100}, {"order": "spins opposed in all of the Cr–Cr pairs at 3.01 Å, half of the Cr–Fe pairs at 3.02 Å and half of the Cr–Mn pairs at 3.52 Å", "energy_meV_per_magnetic_atom": -98}, {"order": "Fe and Cr opposed to Mn (spins opposed in none of the Cr–Cr pairs at 3.01 Å, none of the Cr–Fe pairs at 3.02 Å and all of the Cr–Mn pairs at 3.52 Å)", "energy_meV_per_magnetic_atom": -93}, {"order": "Cr opposed to Mn and Fe (spins opposed in none of the Cr–Cr pairs at 3.01 Å, all of the Cr–Fe pairs at 3.02 Å and all of the Cr–Mn pairs at 3.52 Å)", "energy_meV_per_magnetic_atom": -35}, {"order": "parallel spins", "energy_meV_per_magnetic_atom": 0}]}, "measured": ["Measured on MnFeCrO4 (spinel, Fd-3m): saturation moment per atom 0.03 μB.", "Measured on MnFeCrO4 (spinel, Fd-3m): saturation moment per atom 0.0357 μB.", "Measured on MnFeCrO4 (spinel, Fd-3m): saturation moment per atom 0.0357 μB (4 K)."], "ground_state": {"method": "r²SCAN+U", "program": "dft", "energy_above_hull_meV_per_atom": 0}, "notes_on_the_results": {"notes": ["By their coarse meshes of k-points, the list's energies can be several meV off.", "Spins are opposed in all of the Cr–Fe pairs at 3.00 Å and in none of the Cr–Cr pairs at 3.01 Å.", "This is the lowest state found from 59 collinear starts. The list's distances and energies, per Mn or Fe or Cr atom, are from rougher runs with fewer k-points, on the structure relaxed from parallel spins. With the two compared states relaxed and with the full k-points, this state lies 108 meV per Mn or Fe or Cr atom below parallel spins. The list leaves out further states, from −87 up."]}}